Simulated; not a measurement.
{"formula": "Cd2SeS", "space_group": "P3m1", "property": "point defect", "of": {"defect": "Li on Cd's site", "site": ["Cd", "1a", 0, 0, 0]}, "method": {"name": "HSE06 supercell at one k-point, with the atoms held where r²SCAN+rVV10 left them after a search in PBEsol, and corrected for its size", "program": "VASP 6.6.1, with our DFT code for the band gap and the permittivities, and pydefect 0.10.1 for the correction", "known_error": "Only two deep acceptors' levels were checked, which were 0.06 and 0.13 eV deeper than measured."}, "notes": ["Charges from +1 to −1 were calculated, in a supercell of 48 atoms whose images lie 10.9 Å apart. There, at one mean-value k-point, away from Γ, VASP relaxed eleven defect structures with PBEsol, and then, with r²SCAN+rVV10, the best at each charge that the defect held. A relaxation stops, often at its first step in the second functional, once it is predicted to gain under 4 meV more in the first or 8 meV in the second, and that gain is counted. One that runs out of steps may have up to 50 meV left. The size correction (after Kumagai and Oba) uses a static permittivity of 9.1 to 9.6 by axis. Of two sites it is on the one that is lowest at a charge of −1, by 0.08 eV in PBEsol. Its other charges were started only there, and on another site its levels may differ.", "This Li has no valence electron left to give once the defect's charge is −1, so at +1 the further holes are on the host's atoms. Only the nearest neighbours are listed, so longer bonds may be left out.", "The remaining notes are on the crystal's structure and ground state.", "The gap in r²SCAN+rVV10 is typically 20 to 30% too narrow, by our tests."], "caution": "Some of these results are doubtful; see the notes after them.", "structure": {"cell": {"a": 4.227, "c": 6.896}, "sites": [["Cd", "1a", 0, 0, 0], ["Cd", "1b", "1/3", "2/3", 0.4787], ["Se", "1a", 0, 0, 0.6162], ["S", "1b", "1/3", "2/3", 0.111]], "relaxed_in": "r²SCAN+rVV10", "starting_structure": "a calculated one from the Materials Project"}, "values": {"host_band_gap_eV": 1.73, "stable_charges": [1, -1], "further_charges_may_be_stable": true, "transition_levels": [{"charges": "+1/-1", "above_valence_band_eV": 0.17, "below_conduction_band_eV": 1.57}]}, "ground_state": {"method": "r²SCAN+rVV10", "program": "our DFT code", "energy_above_hull_meV_per_atom": 7, "magnetic_order": "none"}, "notes_on_the_results": {"notes": ["VASP then ran HSE06 on three of the defect's structures and on the perfect cell, with the atoms held. Those are the states that were stable in r²SCAN or might become so, and the hybrid hasn't tested any other charge. The valence-band top is the perfect cell's highest level, moved by r²SCAN's step from its k-point to the true top, and the gap of 1.7 eV is HSE06's by our DFT code.", "As the Fermi level rises through the gap, the defect's charge goes from +1 to −1. (+1/−1) lies 0.17 eV above the valence-band top and 1.57 eV below the conduction-band bottom. It takes more than one electron at once, but there the charge 0 lies 0.05 eV higher by a hydrogen-like estimate, so near that a negative U isn't shown.", "Counting from the valence-band top, the study from r²SCAN+rVV10's energies, in the same gap, has (0/−1) shallow, about 0.12 eV from the valence-band top by a hydrogen-like model.", "At a charge of −1, it has 3 S at 2.49 Å and 1 Se at 2.59 Å, where Cd had 3 S at 2.56 Å and 1 Se at 2.65 Å. At a charge of +1, it has 3 S at 2.33 to 2.45 Å and 1 Se at 2.44 Å, where Cd had 3 S at 2.56 Å and 1 Se at 2.65 Å, and lies 0.4 Å off the site, and 2 S atoms have moved 1.1 Å off their sites, and two S have formed a bond of 2.11 Å.", "In HSE06 some of the charge is in a band at a charge of 0, so that state is left out.", "A charge of 0 came out stable in r²SCAN, and here its energy is only an estimate, so the level that skips it may be false."]}, "run_times": {"this_property": ["Our DFT code, r²SCAN single point, 2 runs (4 atoms): 7 s (144 k-points) and 11 s (450 k-points) on 4 vCPUs (AMD EPYC).", "Our DFT code, r²SCAN single point with band energies, 3 runs (4 atoms): from 7 s (144 k-points, bands at 3 k-points) to 11 s (240 k-points, bands at 4 k-points) on 4 vCPUs (AMD EPYC), summing to 28 s.", "Our DFT code, HSE06 single point (4 atoms, 196 k-points): 14 s on 16 vCPUs (AMD EPYC).", "Our DFT code, r²SCAN DFPT Γ-point phonons, permittivity and Born charges with their ground state (4 atoms, 243 k-points, further k-points of its own for the field's response): 39 s on 16 vCPUs (AMD EPYC).", "pydefect, finite-size charge corrections, 12 runs: 2 to 4 s each on 4 vCPUs, summing to 34 s.", "Its runs, timed or not, include those on the perfect crystal, and the semilocal search for the defect's structures."]}}